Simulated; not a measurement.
{"formula": "ZrMnNi4", "space_group": "F-43m", "property": "optical response and colour of a metal", "method": {"name": "r²SCAN", "program": "dft", "known_error": "In our tests on 21 metals, its reflectance near 633 nm missed the measured one by 4 percentage points in the median, but by 19 to 28 in copper, TiN and AuAl₂, and in an earlier test by 38 in VN."}, "notes": ["The spectrum is that of independent particles, without local fields or spin–orbit coupling. The free electrons' damping isn't calculated, but taken as 0.1 eV. The transitions between bands are smeared by 0.1 eV, and their lifetimes, which would smooth peaks and dips, are left out.", "A reflectance is a flat surface's at normal incidence, and the colour is that of its mirror reflection in daylight. They and ε are means over polarisations. The film is free-standing and has that mean ε, and the sunlight is AM1.5G. The sphere is far smaller than the wavelength, and a value for a range is a mean over photon energy. The dip is the lowest clear local minimum from 390 to 750 nm, and its place is only rough.", "These are the figures of the magnetic order that is given, and can change much with that order. The plasma energy and colour can be far off if the moments are false.", "The lowest plasmon is taken as the first energy at which ε₁ rises through zero with an ε₂ under 2, or under 5 if that zero is sharp. The strongest peak of energy loss can lie far higher. Over 8 eV ε₁ often grazes zero, so the plasmon can be many eV wide, and another zero could have counted. Its energy hasn't been tested against measurement.", "The remaining notes are on the crystal's structure and ground state.", "r²SCAN can give a metal moments that are too large, or that the real one lacks, and can choose the wrong order."], "values": {"unscreened_plasma_energy_of_free_electrons_eV": 3.22, "lowest_plasmon_eV": 9.12, "interband_onset_eV": null, "reflectance_percent": {"450 nm": 47, "550 nm": 61, "633 nm": 68, "650 nm": 69}, "permittivity_at_633_nm": {"ε1": -13, "ε2": 22}, "dip_in_reflectance": {"wavelength_nm": 440, "reflectance_percent": 47}, "interband_ε2": {"0.5 eV": 59, "0.75 eV": 59, "1 eV": 58, "1.25 eV": 51, "1.5 eV": 49, "2 eV": 21, "3 eV": 15, "5 eV": 9.0}, "plasmonic_quality_−ε1/ε2_at_633_nm": 0.56, "colour_CIELAB": {"L*": 83, "a*": -1, "b*": 11, "C*": 11}, "sunlight_absorbed_by_an_opaque_piece_percent": 36, "daylight_through_a_10_nm_film_percent": 23, "absorption_of_a_small_sphere_in_water_um2_per_um3": {"400 to 700 nm": 16, "700 to 1350 nm": 2.9}, "mean_interband_ε2_from_800_to_2500_nm": 55}, "structure": {"cell": {"a": 6.745}, "sites": [["Zr", "4a", 0, 0, 0], ["Mn", "4c", 0.25, 0.25, 0.25], ["Ni", "16e", 0.6241, 0.6241, 0.6241]], "relaxed_in": "r²SCAN", "starting_structure": "a calculated one from the Alexandria database"}, "ground_state": {"method": "r²SCAN", "program": "dft", "energy_above_hull_meV_per_atom": 0, "magnetic_order": "ferromagnetic"}, "notes_on_the_results": {"notes": ["The mean ε₁ first rises through zero at 0.55 eV, but with an ε₂ of 56 that is too damped to count as a plasmon. The lowest zero that is sharp, or has little loss, is the plasmon at 9.12 eV.", "Up to 8 eV, the mean ε₂ of the transitions between bands has a local peak of 66 at 0.9 eV. It is already over 1 at 0.3 eV, the lowest energy that is looked at, so no onset is given. A clear window, in which it stays under 1 just above the plasmon, is looked for only where the plasmon lies under 5 eV.", "Between 0.5 and 5 eV, a small sphere of it in water absorbs with its most prominent peak at 2.69 eV, where its cross-section for each volume is 24 μm² per μm³ and ε is −2.5 + 12i. By 5 eV that cross-section has risen further, to 60. The sphere's plasmon needs ε₁ near −3.5 and a small ε₂."]}, "run_times": {"this_property": ["r²SCAN single point with independent-particle optics (6 atoms, 11×11×11 k-mesh, 55 empty bands, k·p interpolation between the k-points, spin-polarised): 6.5 min on 4 vCPUs (AMD EPYC)."]}}